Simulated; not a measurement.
{"reaction": "La(dmap)3 + H2O → La(OH)(dmap)2 + Hdmap", "what": "Exchange of dmap in tris(1-dimethylamino-2-propoxo)lanthanum with H2O, in the gas", "ligands": {"dmap": "1-dimethylamino-2-propoxo", "OH": "hydroxo"}, "about": "Each species is calculated as one uncharged molecule in vacuum, in its lowest form found, whatever its form in a real solid, liquid or vapour. Molecules are chosen to fill series, and some have never been made.", "series": ["Exchange of dmap in M(dmap)3 with H2O, in the gas", "Exchange of X in LaX3 with H2O, in the gas"], "method": {"program": "The DFT code, in Gaussian basis sets, with all electrons and scalar relativity (X2C).", "structures": "Shapes, conformers and spins were searched with the learned potential OrbMol-v2. The lowest few of each spin were then relaxed in PBE0-D3(BJ), which also gave the harmonic vibrations. That used x2c-TZVPPall on C and H, and the energies' basis on other atoms.", "energies": "Single points on those structures, each with a search for lower electronic states, in x2c-TZVPPall (quadruple zeta from K on) with added diffuse functions, and with no counterpoise correction. Open shells are unrestricted, and so is a singlet where that lowers it. Each species has the spin that is lowest in ωB97M-V, which is the main method. ωB97M(2) is a double hybrid.", "thermal_terms": "An ideal gas at 1 bar, of rigid rotors with PBE0-D3(BJ)'s unscaled harmonic vibrations. The entropy of modes under about 100 cm⁻¹ is damped by Grimme's formula. Only one conformer counts, so entropies and free energies of floppy molecules are rough. All the methods share these terms, and the spin–orbit shift.", "charges_and_bond_orders": "Intrinsic charges and spin populations come from the DFT code's own form of intrinsic atomic orbitals, and bond orders are Wiberg–Mayer indices in similar orbitals.", "spin_orbit_coupling": "Its shift is that of self-consistent two-component PBE0, in a triple-zeta basis with spin–orbit core potentials on heavy atoms. A light degenerate radical has its first-order lowering instead, and a free F, Cl or Br atom has its hydride's shift plus that lowering (an atom's from the DFT code's built-in PBE atom)."}, "check_against_measurements": "This reaction counts as unchecked, as the check had too few cases like it. On 30 measured exchange enthalpies (nearly all the mean, per ligand, of replacing all of a centre's halides, methyls or hydrides with HF or water), ωB97M-V is off by a mean of 5 kJ/mol (11%), and passes the marks that were set beforehand.", "check_of_the_search": "Of 139 random reactions that were searched again, with 2.5 times the effort and other random starts, 0 of 263 species and 2 of 32 saddles came out over 4 kJ/mol lower. The largest fall in a barrier was 41 kJ/mol (13%). The reaction enthalpies moved by a mean of 0.1 kJ/mol (0.04%). That leaves out 1 whose repeat hadn't ended.", "products_less_reactants": {"enthalpy_at_298_K_kJ_per_mol": {"ωB97M-V": 48.2, "PBE0-D3(BJ)": 46.0, "r²SCAN-D4": 44.9, "ωB97M(2)": 50.1}, "agreement": "The 4 values agree on its sign. They span 5 kJ/mol, or 11% of ωB97M-V's.", "its_parts_kJ_per_mol": {"ωB97M-V electronic energy": 47.4, "spin–orbit shift": 0.0, "PBE0-D3(BJ) zero-point energy": 3.9, "heating to 298 K": -3.1}, "PBE0-D3(BJ)_entropy_at_298_K_J_per_mol_K": 58, "ωB97M-V_Gibbs_energy_at_1_bar_kJ_per_mol": {"298 K": 31, "500 K": 18, "700 K": 5}, "D3(BJ)_dispersion's_part_of_PBE0's_value_kJ_per_mol": 24.3}, "barrier": {"path": "One step, in the reactant's spin, in which one molecule of the co-reactant binds to the centre, and passes a hydrogen to the leaving ligand's donor atom. No other mechanism was searched, and one may be faster. Any complex of the two reactants isn't calculated here. Where a Lewis acid meets a base such as NH3 or H2O, the barrier from their complex can be higher by 100 kJ/mol or more.", "search": "It's the lowest found in 32 tries with the learned potential OrbMol-v2, refined in PBE0-D3(BJ). Only the potential's own saddle, which lies close by, was followed downhill to both sides.", "check_against_measurements": "This kind of step is unchecked, as the check had no such case. A check on 9 measured activation energies (of β-hydride elimination from alkyls of B, Al and Ga, and of the decay of SiH4, Si2H6 and GeH4) missed its marks, as only 5 gave a saddle in PBE0. With ωB97M-V added for such saddles, 9 of the same cases give one, and ωB97M-V is off by a mean of 10 kJ/mol (6.3%), and most on Si2H6, whose saddle lies under its products. Its changes between like molecules are 83% off, and too few are clear for a verdict.", "notes": ["The saddle lies below the separate reactants, which first bind to each other.", "In enthalpy the saddle lies below the separate products, so parting those takes more than this barrier."], "from_the_separate_reactants_to_the_saddle_without_tunnelling": {"enthalpy_at_298_K_kJ_per_mol": {"ωB97M-V": -61.4, "PBE0-D3(BJ)": -59.0, "r²SCAN-D4": -64.8, "ωB97M(2)": -59.0}, "agreement": "The 4 values agree on its sign. They span 6 kJ/mol, or 9% of ωB97M-V's.", "its_parts_kJ_per_mol": {"ωB97M-V electronic energy": -56.2, "spin–orbit shift": 0.2, "PBE0-D3(BJ) zero-point energy": -0.1, "heating to 298 K": -5.4}, "PBE0-D3(BJ)_entropy_at_298_K_J_per_mol_K": -164, "ωB97M-V_Gibbs_energy_at_1_bar_kJ_per_mol": {"298 K": -12, "500 K": 21, "700 K": 53}, "D3(BJ)_dispersion's_part_of_PBE0's_value_kJ_per_mol": -12.5}, "saddle_in_PBE0-D3(BJ)": {"imaginary_wavenumber_cm⁻¹": 511, "breaking": [{"bond": "O–H", "length_Å": 1.267, "order": 0.37}, {"bond": "La–O", "length_Å": 2.56, "order": 0.3}], "forming": [{"bond": "O–H", "length_Å": 1.152, "order": 0.46}, {"bond": "La–O", "length_Å": 2.5, "order": 0.38}], "moving_hydrogen's_intrinsic_charge_e": 0.36, "centre's_intrinsic_charge_e": 1.21, "atoms_Å": "La 0.000 0.000 0.000; O 0.453 -1.386 -2.104; C 1.774 -1.667 -2.468; C 2.165 -1.005 -3.775; C 2.743 -1.251 -1.359; N 2.239 -1.556 -0.022; C 3.169 -1.084 0.993; C 1.953 -2.969 0.163; H 1.857 -2.755 -2.604; H 1.499 -1.329 -4.575; H 2.096 0.083 -3.686; H 3.190 -1.259 -4.056; H 3.722 -1.729 -1.527; H 2.898 -0.167 -1.396; H 3.313 -0.010 0.876; H 2.748 -1.270 1.983; H 4.138 -1.600 0.923; H 1.197 -3.297 -0.549; H 1.567 -3.124 1.172; H 2.853 -3.588 0.034; O 1.551 1.595 0.310; C 1.411 2.959 0.448; C 2.407 3.721 -0.414; C -0.013 3.374 0.075; N -1.019 2.500 0.679; C -2.334 2.803 0.145; C -1.021 2.607 2.130; H 1.593 3.261 1.495; H 2.264 3.458 -1.466; H 2.299 4.803 -0.306; H 3.423 3.445 -0.132; H -0.201 4.426 0.349; H -0.123 3.288 -1.011; H -2.627 3.846 0.340; H -3.078 2.153 0.609; H -2.343 2.629 -0.931; H -0.058 2.294 2.531; H -1.783 1.947 2.542; H -1.224 3.637 2.459; O -0.725 -0.920 1.903; C -1.887 -1.575 2.254; C -2.323 -1.245 3.673; C -3.001 -1.213 1.270; N -2.540 -1.251 -0.114; C -3.534 -0.700 -1.018; C -2.194 -2.601 -0.527; H -1.738 -2.670 2.212; H -2.499 -0.170 3.772; H -1.534 -1.521 4.374; H -3.237 -1.775 3.953; H -3.880 -1.864 1.413; H -3.319 -0.185 1.478; H -4.448 -1.312 -1.043; H -3.805 0.307 -0.700; H -3.115 -0.632 -2.022; H -1.824 -2.585 -1.552; H -1.405 -3.001 0.111; H -3.060 -3.278 -0.466; O -0.758 0.622 -2.300; H -0.049 -0.415 -2.466; H -0.561 1.323 -2.917"}}, "rates": {"method": "Transition-state theory for this one path, with no tunnelling or recrossing, for a free precursor molecule in 100 Pa of the co-reactant. It's capped where the step or its reverse would outrun the collisions of hard spheres 5 Å across. Where the two bind by over about 90 kJ/mol, most of the precursor can be held as their complex, and reacts more slowly than this. It's the forward rate alone, in the high-pressure limit, so a small molecule at a reactor's pressure can be far slower, and a surface far faster. The rates aren't checked against measurements, and an error of 10 kJ/mol changes one 8-fold at 300 °C. The methods share their entropies, whose error can be tenfold too, and isn't in the spread.", "200 °C": {"log10_of_the_rate_per_s": {"ωB97M-V": 4.5, "PBE0-D3(BJ)": 4.7, "r²SCAN-D4": 4.8, "ωB97M(2)": 4.2}, "spread_across_methods_in_powers_of_ten": 0.6, "in_ωB97M-V": {"set_by": "the products' parting", "ΔH_kJ_per_mol": 48, "log10_of_the_prefactor_of_exp(−ΔH/RT)_per_s": 9.7}}, "300 °C": {"log10_of_the_rate_per_s": {"ωB97M-V": 5.4, "PBE0-D3(BJ)": 5.6, "r²SCAN-D4": 5.7, "ωB97M(2)": 5.2}, "spread_across_methods_in_powers_of_ten": 0.5, "in_ωB97M-V": {"set_by": "the products' parting", "ΔH_kJ_per_mol": 47, "log10_of_the_prefactor_of_exp(−ΔH/RT)_per_s": 9.7}}, "400 °C": {"log10_of_the_rate_per_s": {"ωB97M-V": 6.1, "PBE0-D3(BJ)": 6.2, "r²SCAN-D4": 6.3, "ωB97M(2)": 5.9}, "spread_across_methods_in_powers_of_ten": 0.4, "in_ωB97M-V": {"set_by": "the products' parting", "ΔH_kJ_per_mol": 47, "log10_of_the_prefactor_of_exp(−ΔH/RT)_per_s": 9.7}}}, "species": [{"species": "La(dmap)3", "name": "tris(1-dimethylamino-2-propoxo)lanthanum", "formula": "C15H36LaN3O3", "spin": "singlet", "starts_relaxed": {"by the learned potential": 32, "by DFT, until clearly higher": 3}, "in_PBE0-D3(BJ)": {"bonds_to_the_centre": [{"ligand": "dmap", "count": 1, "binds": "by 2 of its 2 possible donor atoms", "distances_Å": {"La–O": 2.264, "La–N": 2.701}, "sum_of_those_bonds'_orders": 1.0, "ligand's_intrinsic_charge_e": -0.39}, {"ligand": "dmap", "count": 1, "binds": "by 2 of its 2 possible donor atoms", "distances_Å": {"La–O": 2.244, "La–N": 2.801}, "sum_of_those_bonds'_orders": 1.0, "ligand's_intrinsic_charge_e": -0.39}, {"ligand": "dmap", "count": 1, "binds": "by 2 of its 2 possible donor atoms", "distances_Å": {"La–O": 2.251, "La–N": 2.832}, "sum_of_those_bonds'_orders": 0.97, "ligand's_intrinsic_charge_e": -0.4}], "angles_degrees": {"N–La–N": [93, 123, 131], "N–La–O": [64, 66, 85, 89, 91, 138, 144], "O–La–O": [113, 115, 126]}, "centre's_charge_e": {"intrinsic": 1.18, "Bader": 2.17}, "dipole_moment_D": 2.9, "highest_filled_level_eV": -6.06, "orbital_gap_eV": 5.72, "zero_point_energy_kJ_per_mol": 1350.2, "entropy_at_298_K_J_per_mol_K": 775, "strongest_harmonic_infrared_bands_[cm⁻¹,km/mol]": [[965, 204], [1122, 189], [1181, 409], [2959, 189], [2982, 418]], "atoms_Å": "La 0.000 0.000 0.000; O 0.342 -0.480 -2.186; C 1.476 -0.987 -2.783; C 1.821 -0.250 -4.068; C 2.656 -0.901 -1.811; N 2.291 -1.351 -0.469; C 3.320 -1.013 0.503; C 1.998 -2.775 -0.428; H 1.331 -2.051 -3.051; H 0.990 -0.327 -4.771; H 1.989 0.810 -3.857; H 2.717 -0.656 -4.546; H 3.526 -1.463 -2.189; H 2.954 0.150 -1.726; H 3.468 0.067 0.518; H 2.998 -1.328 1.497; H 4.276 -1.507 0.274; H 1.198 -3.011 -1.130; H 1.666 -3.045 0.574; H 2.879 -3.377 -0.693; O 1.138 1.779 0.758; C 1.196 3.042 0.210; C 2.627 3.476 -0.070; C 0.388 3.091 -1.089; N -0.929 2.462 -0.961; C -1.570 2.394 -2.265; C -1.767 3.166 -0.007; H 0.766 3.784 0.908; H 3.095 2.785 -0.778; H 2.677 4.486 -0.486; H 3.203 3.454 0.856; H 0.283 4.129 -1.448; H 0.932 2.531 -1.859; H -1.685 3.392 -2.715; H -2.561 1.951 -2.167; H -0.973 1.766 -2.927; H -1.314 3.137 0.984; H -2.746 2.687 0.044; H -1.917 4.219 -0.290; O -0.509 -1.477 1.620; C -1.636 -2.221 1.879; C -1.903 -2.356 3.370; C -2.848 -1.581 1.196; N -2.564 -1.187 -0.184; C -3.681 -0.447 -0.740; C -2.270 -2.339 -1.025; H -1.527 -3.248 1.479; H -2.027 -1.366 3.817; H -1.051 -2.837 3.852; H -2.798 -2.950 3.575; H -3.722 -2.253 1.236; H -3.108 -0.670 1.746; H -4.603 -1.048 -0.765; H -3.876 0.444 -0.139; H -3.449 -0.140 -1.761; H -2.016 -2.000 -2.030; H -1.414 -2.882 -0.626; H -3.124 -3.031 -1.077"}}, {"species": "H2O", "name": "water", "formula": "H2O", "smiles": "O", "spin": "singlet"}, {"species": "La(OH)(dmap)2", "name": "bis(1-dimethylamino-2-propoxo)(hydroxo)lanthanum", "formula": "C10H25LaN2O3", "spin": "singlet", "starts_relaxed": {"by the learned potential": 32, "by DFT, until clearly higher": 3}, "in_PBE0-D3(BJ)": {"bonds_to_the_centre": [{"ligand": "OH", "count": 1, "distances_Å": {"La–O": 2.188}, "bond_order": 0.94, "relaxed_force_constant_N_per_m": 210, "ligand's_intrinsic_charge_e": -0.48}, {"ligand": "dmap", "count": 2, "binds": "by 2 of its 2 possible donor atoms", "distances_Å": {"La–O": 2.243, "La–N": 2.724}, "sum_of_those_bonds'_orders": 1.02, "ligand's_intrinsic_charge_e": -0.38}], "angles_degrees": {"N–La–N": [131], "N–La–O": [67, 87, 114, 115], "O–La–O": [115, 122, 123]}, "centre's_charge_e": {"intrinsic": 1.24, "Bader": 2.19}, "dipole_moment_D": 0.95, "highest_filled_level_eV": -6.43, "orbital_gap_eV": 6.13, "zero_point_energy_kJ_per_mol": 931.2, "entropy_at_298_K_J_per_mol_K": 644, "strongest_harmonic_infrared_bands_[cm⁻¹,km/mol]": [[225, 149], [501, 237], [1182, 236], [2918, 167], [2989, 317]], "atoms_Å": "La 0.000 0.000 0.000; O 0.019 -2.147 -0.424; H 0.021 -3.083 -0.606; O 1.399 1.439 -1.003; C 2.324 2.267 -0.402; C 2.185 3.708 -0.866; C 2.170 2.204 1.121; N 2.032 0.831 1.613; C 3.236 0.050 1.374; C 1.684 0.829 3.026; H 3.350 1.943 -0.656; H 2.310 3.757 -1.949; H 2.928 4.362 -0.402; H 1.188 4.086 -0.621; H 3.009 2.710 1.625; H 1.252 2.734 1.399; H 3.096 -0.963 1.756; H 4.111 0.490 1.874; H 3.440 -0.009 0.306; H 2.458 1.317 3.637; H 1.572 -0.199 3.377; H 0.734 1.344 3.167; O -1.411 0.929 1.476; C -2.342 1.919 1.236; C -2.212 3.073 2.219; C -2.189 2.446 -0.193; N -2.042 1.367 -1.174; C -1.697 1.909 -2.479; C -3.240 0.546 -1.254; H -3.366 1.516 1.345; H -2.959 3.851 2.040; H -1.217 3.521 2.139; H -2.336 2.702 3.237; H -1.275 3.048 -0.245; H -3.032 3.101 -0.466; H -0.750 2.445 -2.410; H -1.579 1.095 -3.197; H -2.475 2.589 -2.857; H -3.095 -0.242 -1.995; H -3.442 0.080 -0.291; H -4.120 1.138 -1.547"}}, {"species": "Hdmap", "name": "1-dimethylamino-2-propanol", "formula": "C5H13NO", "smiles": "C[C@H](O)CN(C)C", "spin": "singlet"}], "run_times": ["search over shapes, conformers and spins, with the learned potential OrbMol-v2, 4 runs (3 to 58 atoms): 13 to 896 s each on 4 vCPUs (AMD EPYC).", "PBE0-D3(BJ) relaxations and vibrations, in the DFT code (58 atoms): 2,031 s on 32 vCPUs (AMD EPYC).", "single points in four functionals, with PBE0's charges and bond orders, in the DFT code, 2 runs (58 to 61 atoms): 616 to 701 s each on 32 vCPUs (AMD EPYC).", "PBE0-D3(BJ) relaxations and vibrations, in the DFT code (3 atoms): 7 s on 4 vCPUs (AMD EPYC).", "single points in four functionals, with PBE0's charges and bond orders, in the DFT code (3 atoms): 13 s on 4 vCPUs (AMD EPYC).", "PBE0-D3(BJ) relaxations and vibrations, in the DFT code (41 atoms): 1,091 s on 16 vCPUs (Intel Xeon).", "single points in four functionals, with PBE0's charges and bond orders, in the DFT code (41 atoms): 404 s on 16 vCPUs (AMD EPYC).", "PBE0-D3(BJ) relaxations and vibrations, in the DFT code (20 atoms): 37 s on 8 vCPUs (AMD EPYC).", "single points in four functionals, with PBE0's charges and bond orders, in the DFT code (20 atoms): 79 s on 8 vCPUs (AMD EPYC).", "PBE0 single points without and with spin–orbit coupling, in the DFT code, 2 runs (58 to 61 atoms): 52 to 63 s each on 32 vCPUs (AMD EPYC).", "PBE0 single points without and with spin–orbit coupling, in the DFT code, 2 runs (3 to 20 atoms): 3 to 7 s each on 4 vCPUs (AMD EPYC).", "PBE0 single points without and with spin–orbit coupling, in the DFT code (41 atoms): 63 s on 16 vCPUs (AMD EPYC).", "search for the saddle point, with the learned potential OrbMol-v2 (61 atoms): 4,014 s on 4 vCPUs (AMD EPYC).", "PBE0-D3(BJ) saddle search and vibrations, in the DFT code (61 atoms): 1,389 s on 32 vCPUs (AMD EPYC)."]}